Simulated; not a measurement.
{"formula": "C6H5K2NaO7", "space_group": "P-1", "property": "spin–orbit splittings at the band edges", "method": {"name": "r²SCAN with spin–orbit coupling", "program": "dft", "known_error": "In our tests on 11 semiconductors with no atom heavier than tellurium, r²SCAN's split-off energies were typically 5% under the measured ones (in Carrier and Wei, arXiv:cond-mat/0403409), while its gaps are usually too narrow, and its spin splittings have had only one test against measurement (Sakano et al., arXiv:1205.3005)."}, "notes": ["The bands, and so the gap, were made self-consistent with spin–orbit coupling, with no atom moved.", "The crystal has an inversion, which with time reversal keeps every level twofold, so no band's spins are split.", "Coordinates of k are in the reciprocal axes of the conventional cell.", "The remaining notes are on the crystal's structure and ground state.", "The gap in r²SCAN+rVV10 is typically 20 to 30% too narrow, by our tests."], "structure": {"cell": {"a": 5.444, "b": 7.608, "c": 11.073, "alpha": 82.37, "beta": 88.73, "gamma": 83.83}, "sites": [["K", "2i", 0.2363, 0.4572, 0.1369], ["K", "2i", 0.2511, 0.635, 0.4129], ["Na", "2i", 0.2481, 0.1289, 0.4038], ["H", "2i", 0.0084, 0.8225, 0.8172], ["H", "2i", 0.0419, 0.1187, 0.8671], ["H", "2i", 0.2643, 0.0016, 0.9697], ["H", "2i", 0.2761, 0.7025, 0.8853], ["H", "2i", 0.3482, -0.0253, 0.192], ["C", "2i", 0.2041, 0.7845, 0.8023], ["C", "2i", 0.2392, 0.0775, 0.8785], ["C", "2i", 0.2374, 0.6733, 0.6962], ["C", "2i", 0.2709, 0.0563, 0.656], ["C", "2i", 0.3333, 0.9546, 0.7839], ["C", "2i", 0.3759, 0.2429, 0.8767], ["O", "2i", 0.0493, 0.0673, 0.6227], ["O", "2i", 0.0462, 0.6206, 0.6553], ["O", "2i", 0.2623, 0.3783, 0.9138], ["O", "2i", 0.3999, 0.7667, 0.1588], ["O", "2i", 0.4071, 0.0912, 0.2023], ["O", "2i", 0.4415, 0.1222, 0.5933], ["O", "2i", 0.452, 0.6426, 0.654]], "relaxed_in": "r²SCAN+rVV10", "starting_structure": "a measured one from the Crystallography Open Database"}, "values": {"r²SCAN_gap_without_the_coupling_eV": 4.99, "r²SCAN_gap_with_the_coupling_eV": 4.99, "valence_top_at": "zone-boundary point k = (0.5, 0.5, 0.5)", "conduction_bottom_at": "zone-boundary point k = (0, 0, 0.5)", "valence_spin_splitting_meV": 0, "valence_spin_splitting_coefficient_α_eV_Å": 0, "conduction_spin_splitting_meV": 0, "conduction_spin_splitting_coefficient_α_eV_Å": 0}, "ground_state": {"method": "r²SCAN+rVV10", "program": "dft", "energy_above_hull_meV_per_atom": 104, "magnetic_order": "none"}, "notes_on_the_results": {"notes": ["Without the coupling, neither edge is a threefold level that lies clear of the other bands, so no split-off energy is given."]}, "run_times": {"this_property": ["r²SCAN single point, 2 runs (42 atoms): 9 s (24 k-points) and 18 s (100 k-points) on 16 vCPUs (AMD EPYC).", "r²SCAN single point with band energies, 2 runs (42 atoms, 24 k-points): 18 s (bands at 67 k-points) and 22 s (bands at 110 k-points) on 16 vCPUs (AMD EPYC).", "r²SCAN+SOC single point with band energies (42 atoms, 24 k-points, with a search for the band edges over many further k-points): 33 s on 16 vCPUs (AMD EPYC).", "Together these used 27 vCPU-minutes."]}}